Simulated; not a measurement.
{"material": "amorphous Ta₆₁Nb₁₇Bi₁₁Ge₁₁ oxide", "nominal_atomic_percent": {"Bi": 3.3, "Ge": 3.3, "Nb": 5.1, "O": 70.01, "Ta": 18.29}, "how_its_cells_were_made": "The learned potential PET-MAD-S 1.6 cooled 6 melts of about 100 atoms (starting temperature 3900 to 4500 K) at 86 to 99 K/ps, with its pressure corrected to DFT's, to 45% of their starting temperature, and then to 300 K in a few ps. VASP, in r²SCAN+rVV10 without spin, then relaxed each glass's atoms and volume at 0 K. Springs kept the hot anions from pairing. So fast a quench leaves more disorder than a real glass has, and the composition may really crystallise or unmix.", "cells": 6, "density": {"method": "The volume that VASP's r²SCAN+rVV10 gave after the learned potential's quench.", "known_error": "It was 4% from the measured density (root mean square) in 45 oxide glasses and dense films.", "g_per_cm3": 6.69}, "thermal_conductivity": {"method": "Calculated by the harmonic theory of Allen and Feldman, in r²SCAN+rVV10 without spin, by our plane-wave PAW DFT code. That relaxed each cell's atoms again at its volume, to 0.003 eV/Å, and found its force constants by perturbation theory, at 500 eV and Γ. They were interpolated to 4×4×4 wavevectors, with the long-ranged forces of the Born charges. A mode's diffusivity sums its couplings to the others by the heat flux, and we gave that sum's delta function a Gaussian's standard deviation of 1 to 1.1 meV, which is four spacings of the lower half of the modes. The modes have Bose–Einstein statistics, and the structure is frozen at every temperature. Anharmonicity, the long free paths of sound waves, any electrons' heat and a film's interfaces are left out.", "known_error": "It usually reads low, and it failed its check on films. For about 55 bulk oxide glasses at room temperature, it gave a median 0.8 of the measured value, and 0.65 to 1.1 for eight in ten. About a quarter of those were measured as diffusivities, which we multiplied by our own heat capacities. For 19 oxide and nitride films the median was 0.8 too, but that range was 0.5 to 1.6, and it predicted the changes between one laboratory's films no better than assuming none. In–Zn and In–Ga–Zn oxides read 0.45 to 0.75, and no oxide of Hf or Zr could be checked. Other temperatures are nearly unchecked, and the cold values can be much lower still, as Si₃N₄'s was at 100 K.", "numerical_tests": "In tests on three to fourteen oxide cells each, other k-points, a higher cutoff or HSE06 moved the value at 300 K by under 2%. Twice the atoms moved Al₂O₃'s by 2%, and SiO₂'s by −1 ± 8%. VASP's force constants, with our own sum, agreed within 3% in two cells.", "cautions": ["Some of these results are doubtful; see the notes after them."], "at_300_k_w_per_m_k": 0.642, "its_standard_error_over_the_cells": 0.03, "by_cell_at_300_k_w_per_m_k": {"1": 0.568, "2": 0.68, "3": 0.551, "4": 0.694, "5": 0.693, "6": 0.668}, "thermal_diffusivity_at_300_k_mm2_per_s": 0.302, "by_temperature_w_per_m_k": {"100 K": 0.343, "150 K": 0.458, "200 K": 0.539, "250 K": 0.598, "300 K": 0.642, "400 K": 0.7, "500 K": 0.734, "600 K": 0.756}, "notes_on_the_results": {"cautions": ["In cells 2 and 6, some interpolated modes away from Γ are imaginary, and are left out."]}}, "minimum_thermal_conductivity": {"method": "Cahill and Pohl's formula, for comparison, with the speeds of sound from Voigt's averages of VASP's r²SCAN+rVV10 elastic constants. For those a learned potential proposed how the ions follow a strain.", "known_error": "For about 75 oxides and nitrides, the value at 300 K was a median 1.0 times the measured one, and 0.7 to 1.6 for eight in ten. Such cells' Young's moduli average about a fifth under the measured ones, so the speeds are probably a tenth low.", "longitudinal_and_transverse_speeds_km_per_s": [3.98, 2.25], "at_300_k_w_per_m_k": 0.74, "at_high_temperature_w_per_m_k": 0.79}, "thermodynamics": {"method": "Our harmonic sums over the same r²SCAN+rVV10 modes of our DFT code, at constant volume.", "known_error": "They weren't checked against measurements. They leave out anharmonicity, expansion, the glass transition and the configurational entropy.", "heat_capacity_j_per_g_k": {"100 K": 0.142, "150 K": 0.205, "200 K": 0.253, "250 K": 0.29, "300 K": 0.318, "400 K": 0.354, "500 K": 0.376, "600 K": 0.39}, "vibrational_entropy_at_300_k_j_per_k_and_mole_of_atoms": 20.9, "zero_point_energy_mev_per_atom": 70.5}, "vibrations": {"method": "Our sums over the same harmonic r²SCAN+rVV10 modes and Allen–Feldman diffusivities of our DFT code, with the cells pooled. A participation ratio is 1 where all atoms share a mode's energy equally.", "known_error": "They weren't checked against measurements. In four cells of various glasses, VASP's wavenumbers agreed within about 5 cm⁻¹ (root mean square). So small a cell describes the lowest band poorly, and overstates a localised mode's participation ratio.", "columns": ["per cent of the modes", "their mean diffusivity in mm²/s", "per cent of the conductivity at 300 K", "their mean participation ratio at Γ", "per cent of the infrared intensity at Γ, by the Born charges of every cell"], "by_wavenumber_per_cm": {"0 to 100": [12.2, 0.469, 25.2, 0.24, 1.1], "100 to 200": [17.7, 0.319, 24.1, 0.37, 5.5], "200 to 300": [16.4, 0.303, 19.7, 0.39, 12.5], "300 to 400": [14.1, 0.268, 13.5, 0.35, 12.2], "400 to 500": [11.7, 0.178, 6.5, 0.24, 10.2], "500 to 600": [6.5, 0.167, 2.8, 0.14, 14.6], "600 to 700": [7.5, 0.231, 3.6, 0.18, 26.2], "700 to 800": [4.7, 0.238, 1.9, 0.17, 11.1], "800 to 900": [4.4, 0.334, 1.9, 0.21, 4.0], "900 to 1000": [4.2, 0.18, 0.8, 0.15, 2.5], "1000 to 1100": [0.5, 0.026, 0.0, 0.07, 0.1]}}, "dielectric_response": {"method": "Perturbation theory in r²SCAN+rVV10 by our DFT code, on a shifted 2×2×2 mesh, with the ions' part from the harmonic modes at Γ. One soft mode can dominate that part in a cell, so these are medians over every cell.", "known_error": "These weren't themselves checked against measurements. In 356 oxide cells both constants were a median 2% above those of a method in VASP, whose static constant erred by about 25% against measured oxides. That one was 1.6 to 1.8 times too high for five of nine films with much La or Zr, and only 0.4 to 0.6 of the four highest measured constants, those of Nb₂O₅, SrTa₂O₆, LaLuO₃ and a bismuth borate.", "electronic_dielectric_constant": 4.31, "static_dielectric_constant": 22.3, "mean_born_charges_e": {"Bi": 4.41, "Ge": 4.08, "Nb": 6.02, "O": -2.5, "Ta": 6.31}}, "run_times": ["r²SCAN+rVV10 relaxation, perturbation theory with a field and Allen–Feldman sums in our DFT code, 6 runs (97 to 103 atoms): 594 to 738 s each on 16 vCPUs (AMD EPYC)."]}